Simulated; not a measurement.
{"formula": "FeRhAl2", "space_group": "P4/mmm", "property": "electric field gradients and quadrupole couplings", "method": {"name": "r²SCAN", "program": "dft", "known_error": "In our tests on 74 crystals, none a known magnet or with a U, 83 quadrupole couplings lay typically 10% from the measured ones, but small ones can be far off, and in four salts with nearly degenerate d orbitals Fe's Mössbauer splittings were mostly 1.6 to 3 times too large."}, "notes": ["The gradients are for atoms at rest. Vzz is the tensor's principal value of largest size. A coupling is the size of eQVzz/h, for the isotope's tabulated quadrupole moment Q (Stone, IAEA, INDC(NDS)-0833, 2021).", "The gradients are those of the magnetic state, whose order, uneven filling of the orbitals or slight distortion can give a site a gradient or an asymmetry that the structure's symmetry forbids. Where it makes a site's atoms differ, the largest is given. An NQR line leaves out the hyperfine field of that order, which would split it.", "The remaining notes are on the crystal's structure and ground state.", "r²SCAN puts the magnetic metals Cr, Fe and Co too low in energy beside many of their compounds, so one that has been made can seem unstable, most of all where that element is among its competing phases.", "r²SCAN can give a metal moments that are too large, or that the real one lacks, and can choose the wrong order."], "caution": "Some of these results are doubtful; see the notes after them.", "structure": {"cell": {"a": 4.255, "c": 2.85}, "sites": [["Fe", "1a", 0, 0, 0], ["Rh", "1c", 0.5, 0.5, 0], ["Al", "2e", 0, 0.5, 0.5]], "relaxed_in": "r²SCAN", "starting_structure": "a calculated one from the Open Quantum Materials Database"}, "values": {"sites": {"Fe": {"Vzz_1e21_V_per_m2": 2.2, "asymmetry": 0.0}, "Rh": {"Vzz_1e21_V_per_m2": -4.0, "asymmetry": 0.0}, "Al": {"Vzz_1e21_V_per_m2": -0.35, "asymmetry": 0.75, "Vzz_axis": "at right angles to c", "isotope": "27Al", "quadrupole_coupling_size_MHz": 1.24, "highest_NQR_line_MHz": 0.342}}}, "ground_state": {"method": "r²SCAN", "program": "dft", "energy_above_hull_meV_per_atom": 45, "magnetic_order": "antiferromagnetic"}, "notes_on_the_results": {"notes": ["By Löwdin's projections, Al's p orbital along the axis of Vzz holds 0.77 electrons, and the two across it 0.79 each on average. These counts move charge from anions to cations, so they compare only between sites with like neighbours, and to about 0.03 electron. In our tests an imbalance of under 0.2 electron followed the gradient poorly.", "At Fe and Rh, a coarser mesh of k-points may change the gradient by up to a quarter, or by 0.04 × 10²¹ V/m² where it is small.", "The remaining notes are on the crystal's structure and ground state.", "Another structure of this formula, one from the Materials Project in space group I4/mmm, lies 14 meV per atom below the crystal."]}, "run_times": {"this_property": ["r²SCAN single point with electric field gradients, 2 runs (8 atoms, spin-polarised): 23 s (1,782 k-points) and 52 s (3,872 k-points) on 16 vCPUs.", "r²SCAN single point (8 atoms, 2,048 k-points, spin-polarised): 32 s on 16 vCPUs (AMD EPYC).", "Together these used 29 vCPU-minutes."]}}